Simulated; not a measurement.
{"formula": "SrPdAl3", "space_group": "I4mm", "property": "electric field gradients and quadrupole couplings", "method": {"name": "r²SCAN", "program": "our DFT code", "known_error": "In our tests on 74 crystals, 83 quadrupole couplings of various elements lay typically 10% from the measured ones, and within 25% four times in five, though small ones can be far off."}, "notes": ["The gradients are for atoms at rest. Vzz is the tensor's principal value of largest size. A coupling is the size of eQVzz/h, for the isotope's tabulated quadrupole moment Q (Stone, IAEA, INDC(NDS)-0833, 2021). A site's number counts its element's sites in the structure's order.", "The gradient at Pd is what is left of large parts that cancel. In our repeats of gradients over 0.3 × 10²¹ V/m² that passed our other checks, our DFT code's and VASP's sizes differed by over a quarter at 3 of 36 sites of Pd and 12 of 55 of Pt."], "caution": "Some of these results are doubtful; see the notes after them.", "values": {"sites": {"Sr": {"Vzz_1e21_V_per_m2": 3.67, "asymmetry": 0.0, "isotope": "87Sr", "quadrupole_coupling_size_MHz": 27.0, "highest_NQR_line_MHz": 4.51}, "Pd": {"Vzz_1e21_V_per_m2": -1.36, "asymmetry": 0.0, "isotope": "105Pd", "quadrupole_coupling_size_MHz": 21.7, "highest_NQR_line_MHz": 6.51}, "Al1": {"Vzz_1e21_V_per_m2": -0.35, "asymmetry": 0.0, "Vzz_axis": "along c (towards a neighbouring Pd)", "isotope": "27Al", "quadrupole_coupling_size_MHz": 1.24, "highest_NQR_line_MHz": 0.372}, "Al2": {"Vzz_1e21_V_per_m2": 1.08, "asymmetry": 0.64, "Vzz_axis": "at right angles to c", "isotope": "27Al", "quadrupole_coupling_size_MHz": 3.82, "highest_NQR_line_MHz": 1.07}}}, "structure": {"cell": {"a": 4.346, "c": 11.057}, "sites": [["Sr", "2a", 0, 0, 0], ["Pd", "2a", 0, 0, 0.3731], ["Al", "2a", 0, 0, 0.6042], ["Al", "4b", 0, 0.5, 0.2538]], "relaxed_in": "r²SCAN", "starting_structure": "a calculated one from the Alexandria database"}, "ground_state": {"method": "r²SCAN", "program": "our DFT code", "energy_above_hull_meV_per_atom": 27, "magnetic_order": "none"}, "notes_on_the_results": {"notes": ["By Löwdin's projections, Al1's p orbital along the axis of Vzz holds 0.75 electrons, and the two across it 0.74 each on average; Al2's p orbital along the axis of Vzz holds 0.64 electrons, and the two across it 0.74 each on average. These counts move charge from anions to cations, so they compare only between sites with like neighbours, and to about 0.03 electron. In our tests an imbalance of under 0.2 electron followed the gradient poorly.", "At Sr and Pd, a coarser mesh of k-points may change the gradient by up to a quarter, or by 0.04 × 10²¹ V/m² where it is small.", "The remaining notes are on the crystal's structure and ground state.", "Another structure of this formula, one built by analogy with a form of SrPdGa₃, in space group Cmcm, lies 14 meV per atom below the crystal."]}, "run_times": {"this_property": ["Our DFT code, r²SCAN single point with electric field gradients, 2 runs (5 atoms): 15 s (1,944 k-points) and 29 s (4,000 k-points) on 4 vCPUs (AMD EPYC).", "Our DFT code, r²SCAN single point (5 atoms, 864 k-points): 11 s on 4 vCPUs (AMD EPYC).", "Together these used 3.7 vCPU-minutes."]}}